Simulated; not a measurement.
{"formula": "La4Pd3Al", "space_group": "Pmm2", "property": "electric field gradients and quadrupole couplings", "method": {"name": "r²SCAN", "program": "our DFT code", "known_error": "In our tests on 74 crystals, 83 quadrupole couplings of various elements lay typically 10% from the measured ones, and within 25% four times in five, though small ones can be far off."}, "notes": ["The gradients are for atoms at rest. Vzz is the tensor's principal value of largest size. A coupling is the size of eQVzz/h, for the isotope's tabulated quadrupole moment Q (Stone, IAEA, INDC(NDS)-0833, 2021). A site's number counts its element's sites in the structure's order."], "caution": "Some of these results are doubtful; see the notes after them.", "structure": {"cell": {"a": 4.026, "b": 4.588, "c": 11.524}, "sites": [["La", "1a", 0, 0, 0], ["La", "1b", 0, 0.5, 0.2907], ["La", "1c", 0.5, 0, 0.5141], ["La", "1d", 0.5, 0.5, 0.7727], ["Pd", "1a", 0, 0, 0.7245], ["Pd", "1b", 0, 0.5, 0.5576], ["Pd", "1c", 0.5, 0, 0.215], ["Al", "1d", 0.5, 0.5, 0.0765]], "relaxed_in": "r²SCAN", "starting_structure": "a calculated one from the Alexandria database"}, "values": {"sites": {"La1": {"Vzz_1e21_V_per_m2": -2.84, "asymmetry": 0.18, "isotope": "139La", "quadrupole_coupling_size_MHz": 14.1, "highest_NQR_line_MHz": 3.02}, "La2": {"Vzz_1e21_V_per_m2": 2.61, "asymmetry": 0.07, "isotope": "139La", "quadrupole_coupling_size_MHz": 13.0, "highest_NQR_line_MHz": 2.78}, "La3": {"Vzz_1e21_V_per_m2": 2.94, "asymmetry": 0.03, "isotope": "139La", "quadrupole_coupling_size_MHz": 14.7, "highest_NQR_line_MHz": 3.14}, "La4": {"Vzz_1e21_V_per_m2": -2.66, "asymmetry": 0.24, "isotope": "139La", "quadrupole_coupling_size_MHz": 13.2, "highest_NQR_line_MHz": 2.82}, "Pd1": {"Vzz_1e21_V_per_m2": 4.92, "asymmetry": 0.37, "isotope": "105Pd", "quadrupole_coupling_size_MHz": 78.5, "highest_NQR_line_MHz": 23.0}, "Pd2": {"Vzz_1e21_V_per_m2": 5.04, "asymmetry": 0.73, "isotope": "105Pd", "quadrupole_coupling_size_MHz": 80.4, "highest_NQR_line_MHz": 22.2}, "Pd3": {"Vzz_1e21_V_per_m2": 12.8, "asymmetry": 0.07, "isotope": "105Pd", "quadrupole_coupling_size_MHz": 204, "highest_NQR_line_MHz": 61.1}, "Al": {"Vzz_1e21_V_per_m2": 1.62, "asymmetry": 0.6, "Vzz_axis": "along a", "isotope": "27Al", "quadrupole_coupling_size_MHz": 5.73, "highest_NQR_line_MHz": 1.62}}}, "ground_state": {"method": "r²SCAN", "program": "our DFT code", "energy_above_hull_meV_per_atom": 46, "magnetic_order": "none"}, "notes_on_the_results": {"notes": ["By Löwdin's projections, Al's p orbital along the axis of Vzz holds 0.68 electrons, and the two across it 0.81 each on average. These counts move charge from anions to cations, so they compare only between sites with like neighbours, and to about 0.03 electron. In our tests an imbalance of under 0.2 electron followed the gradient poorly.", "The gradient at Pd1, Pd2 and Pd3 is what is left of large parts that cancel. In our repeats of gradients over 0.3 × 10²¹ V/m² that passed our other checks, our DFT code's and VASP's sizes differed by over a quarter at 3 of 36 sites of Pd and 12 of 55 of Pt.", "At La1, La2, La3, La4, Pd1, Pd2 and Pd3, a coarser mesh of k-points may change the gradient by up to a quarter, or by 0.04 × 10²¹ V/m² where it is small."]}, "run_times": {"this_property": ["Our DFT code, r²SCAN single point with electric field gradients, 2 runs (8 atoms): 24 s (880 k-points) and 35 s (1,820 k-points) on 16 vCPUs (AMD EPYC).", "Our DFT code, r²SCAN single point (8 atoms, 432 k-points): 63 s on 4 vCPUs (AMD EPYC).", "Together these used 20 vCPU-minutes."]}}